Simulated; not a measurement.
{"formula": "SnSb3Se6", "space_group": "P2_1/m", "property": "electric field gradients and quadrupole couplings", "method": {"name": "r²SCAN+rVV10", "program": "dft", "known_error": "In our tests on 74 crystals, 83 quadrupole couplings of various elements lay typically 10% from the measured ones, and within 25% four times in five, though small ones can be far off."}, "notes": ["The gradients are for atoms at rest. Vzz is the tensor's principal value of largest size. A coupling is the size of eQVzz/h, for the isotope's tabulated quadrupole moment Q (Stone, IAEA, INDC(NDS)-0833, 2021). A site's number counts its element's sites in the structure's order.", "Spin–orbit coupling is left out, which can move the gradients at and beside Sn and Sb. In our tests it moved some heavy elements' by next to nothing, and Bi's in Bi₂Se₃ by over half."], "caution": "Some of these results are doubtful; see the notes after them.", "structure": {"cell": {"a": 11.835, "b": 3.934, "c": 12.403, "beta": 107.55}, "sites": [["Sn", "2e", 0.1711, 0.25, 0.4837], ["Sb", "2e", 0.3519, 0.25, 0.9494], ["Sb", "2e", 0.587, 0.25, 0.6411], ["Sb", "2e", 0.9455, 0.25, 0.1751], ["Se", "2e", -0.0079, 0.25, 0.6274], ["Se", "2e", 0.1324, 0.25, 0.9861], ["Se", "2e", 0.246, 0.25, 0.2883], ["Se", "2e", 0.567, 0.25, 0.8829], ["Se", "2e", 0.6113, 0.25, 0.4346], ["Se", "2e", 0.7431, 0.25, 0.2217]], "relaxed_in": "r²SCAN+rVV10", "starting_structure": "a calculated one from the Alexandria database"}, "values": {"sites": {"Sn": {"Vzz_1e21_V_per_m2": -4.39, "asymmetry": 0.0}, "Sb1": {"Vzz_1e21_V_per_m2": -2.23, "asymmetry": 0.87, "Vzz_axis": "along b", "isotope": "121Sb", "quadrupole_coupling_size_MHz": 29.2, "highest_NQR_line_MHz": 7.9}, "Sb2": {"Vzz_1e21_V_per_m2": -6.39, "asymmetry": 0.47, "Vzz_axis": "at 32° to its shortest bond (to Se)", "isotope": "121Sb", "quadrupole_coupling_size_MHz": 83.9, "highest_NQR_line_MHz": 24.2}, "Sb3": {"Vzz_1e21_V_per_m2": -14.0, "asymmetry": 0.2, "Vzz_axis": "at 27° to its shortest bond (to Se)", "isotope": "121Sb", "quadrupole_coupling_size_MHz": 183, "highest_NQR_line_MHz": 54.5}, "Se1": {"Vzz_1e21_V_per_m2": -9.11, "asymmetry": 0.84}, "Se2": {"Vzz_1e21_V_per_m2": -3.84, "asymmetry": 0.34}, "Se3": {"Vzz_1e21_V_per_m2": -16.6, "asymmetry": 0.19}, "Se4": {"Vzz_1e21_V_per_m2": 15.5, "asymmetry": 0.44}, "Se5": {"Vzz_1e21_V_per_m2": -15.8, "asymmetry": 0.3}, "Se6": {"Vzz_1e21_V_per_m2": 15.3, "asymmetry": 0.16}}}, "ground_state": {"method": "r²SCAN+rVV10", "program": "dft", "energy_above_hull_meV_per_atom": 59, "magnetic_order": "none"}, "notes_on_the_results": {"notes": ["By Löwdin's projections, Sb1's p orbital along the axis of Vzz holds 0.84 electrons, and the two across it 0.81 each on average; Sb2's p orbital along the axis of Vzz holds 0.86 electrons, and the two across it 0.82 each on average; Sb3's p orbital along the axis of Vzz holds 0.90 electrons, and the two across it 0.80 each on average. These counts move charge from anions to cations, so they compare only between sites with like neighbours, and to about 0.03 electron. In our tests an imbalance of under 0.2 electron followed the gradient poorly.", "At Sn, Se1, Se2, Se3, Se4, Se5 and Se6, a coarser mesh of k-points may change the gradient by up to a quarter, or by 0.04 × 10²¹ V/m² where it is small.", "Where the asymmetry is near 1, Vzz's sign and axis say little.", "The remaining notes are on the crystal's structure and ground state.", "Started from a learned potential's guess instead, DFT relaxes the crystal into another form, with space group P2_1/m and 27.67 Å³ per atom, which is 16 meV per atom lower, and which the energy above the hull doesn't count."]}, "run_times": {"this_property": ["r²SCAN+rVV10 single point with electric field gradients, 2 runs (20 atoms): 29 s (168 k-points) and 70 s (360 k-points) on 16 vCPUs (AMD EPYC).", "r²SCAN+rVV10 single point (20 atoms, 168 k-points): 55 s on 16 vCPUs (AMD EPYC).", "Together these used 41 vCPU-minutes."]}}